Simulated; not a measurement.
{"formula": "CeNi3In6", "space_group": "Pmmn", "property": "a calculation that gave no result", "of": {"calculation": "small strains"}, "method": {"name": "small strains, for the crystal as relaxed in r²SCAN", "program": "The DFT code for the ground state"}, "notes": ["The remaining notes are on the crystal's structure and ground state.", "r²SCAN leaves the 4f electron of trivalent Ce at the Fermi level, which can make an insulator a metal. A partly filled 4f shell has several states in r²SCAN, and a calculation can end in one that is up to 0.1 eV per atom above the lowest.", "r²SCAN can give a metal moments that are too large, or that the real one lacks, and can choose the wrong order."], "caution": "The crystal's structure or ground state is in some doubt; see the notes after the results.", "structure": {"origin_choice": 2, "cell": {"a": 4.359, "b": 7.576, "c": 12.059}, "sites": [["Ce", "2a", 0.25, 0.25, 0.1757], ["Ni", "2b", 0.25, 0.75, 0.034], ["Ni", "4e", 0.25, 0.5752, 0.4342], ["In", "2a", 0.25, 0.25, 0.49], ["In", "2b", 0.25, 0.75, 0.2495], ["In", "4e", 0.25, 0.0516, 0.9165], ["In", "4e", 0.25, 0.5462, 0.6606]], "relaxed_in": "r²SCAN", "starting_structure": "a calculated one from the Materials Project"}, "ground_state": {"method": "r²SCAN", "program": "dft", "energy_above_hull_meV_per_atom": 13, "magnetic_order": "antiferromagnetic", "kind_of_order_is_decided_in_this_method": false}, "notes_on_the_results": {"notes": ["A strained cell's electrons did not reach self-consistency.", "The remaining notes are on the crystal's structure and ground state.", "The magnetic order is undecided, since the lowest states are too close to rank with confidence."]}, "run_times": {"this_calculation": ["r²SCAN relaxation in a fixed cell for the elastic constants, with its SCF unconverged, 7 runs (40 atoms, 120 k-points, spin-polarised): 43 min to 3.1 h each on 16 vCPUs, summing to 10 h.", "r²SCAN relaxation in a fixed cell for the elastic constants, with its SCF unconverged (40 atoms, 120 k-points, spin-polarised): 4.1 min on one H100 GPU.", "r²SCAN relaxation in a fixed cell for the elastic constants (40 atoms, 120 k-points, spin-polarised, 6 steps): 6.8 min on one H100 GPU.", "r²SCAN relaxation in a fixed cell for the elastic constants (40 atoms, 120 k-points, spin-polarised, 6 steps): 56 min on 16 vCPUs (AMD EPYC).", "Together these used 176 vCPU-hours and 11 min of an H100."]}}